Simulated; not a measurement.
{"material": "amorphous Ba₀.₆Al₀.₄O₁.₂ on GaN", "family": "amorphous insulators on GaN and silicon carbide", "design": {"channel": "GaN", "host": "Ba", "guest": "Al", "share": 0.4, "nitrogen": 0}, "what": "one cell of amorphous Ba₀.₆Al₀.₄O₁.₂", "formula": "Al18Ba27O54", "method": "Quenched from the melt with the learned potential PET-MAD, which also gave the vibrations, and relaxed with its cell in r²SCAN (our DFT code). The gap with vibrations is from one snapshot, so its difference from the gap at rest is noisy. A gap is at Γ. It passes over one filled level for every 20 anions, and up to as many empty ones that are spread over fewer than ten atoms. Our DFT code is version 0.2.0, and VASP is version 6.6.1, in our patched build r10. PET-MAD gives forces in two ways, as the gradient of its energy and by a quicker direct prediction, which needn't agree with it. This cell was quenched with the gradient, and the glasses in the method's own check against measurements with the direct forces. The optical permittivity is from r²SCAN in VASP.", "check_against_measurements": {"summary": "Barriers for holes were compared with 18 photoemission values from three groups, mostly of simple oxides on GaN. A change of insulator within one group's values was 0.63 eV off, against 1.03 eV for predicting no change, but among the metal oxides alone it was hardly better than predicting no change. Barriers for electrons failed the same check (1.6 eV off, no better than no change), and oxynitrides, the interface's own dipole and the other properties are unchecked.", "properties": {"barrier for holes": {"bar": "missed, with an error in a change of 0.63 eV, where 0.5 was allowed and predicting no change gives 1.03", "least_change_taken_as_resolved": "0.65 eV"}}, "failed": {"barrier for electrons": "an error in a change of 1.63 eV, against a bar of 0.50 and 1.60 for predicting no change"}}, "known_limit": "Against 12 measured cases on GaN and SiC, ten of this method's conduction edges were within about 0.8 eV, as often high as low. MgO's was about 3 eV too low, and that of an oxide of Al and Ti 1.5 eV too high. So a change in the barrier for electrons between insulators was no better than predicting none.", "caveats": ["By our own rule, a cell is partly crystallised if its cations' strongest Bragg peak is over half a perfect crystal's. Glassy ones have 0.15 to 0.4 of it, and some lie between.", "The hybrid's gaps of these glasses can miss those of real films by about 2 eV either way. Silica's is 9.9 eV against a measured 8.9 (Afanas'ev and Stesmans, 2000), and MgO's barriers on GaN are 2.3 eV for holes and 0.1 for electrons, against a measured 1.2 and 2.8 (Supardan and colleagues, 2019)."], "quench_ps": 13.8, "partly_crystallised": false, "density_g_cm3": 4.616, "optical_permittivity_zz": 3.152, "gap_ev": {"r2scan": 3.327, "hse06": 4.21, "dielectric_dependent_pbe0": 5.503, "dielectric_dependent_pbe0_with_vibrations": 5.241}, "cations": {"Al": {"anions_around": 4.0, "median_bond_angstrom": 1.764}, "Ba": {"anions_around": 5.815, "median_bond_angstrom": 2.732}}, "largest_force_left_ev_angstrom": 0.046, "structure_from_learned_potential": {"lattice_angstrom": [[12.291, 0.0, 0.0], [0.0, 12.291, 0.0], [0.0, 0.0, 12.291]], "sites_fractional": [["Al", 0.6458, 0.444, 0.4326], ["Al", 0.6153, 0.3091, 0.1837], ["Al", 0.8932, 0.792, 0.7352], ["Ba", 0.2197, 0.7404, 0.1269], ["Ba", 0.4374, 0.2493, 0.9227], ["O", 0.1755, 0.0956, 0.4821], ["O", 0.1603, 0.0255, 0.1408], ["Al", 0.08, 0.1354, 0.1929], ["O", 0.5198, 0.2002, 0.2059], ["O", 0.759, 0.8336, 0.7136], ["O", 0.1157, 0.4155, 0.6071], ["O", 0.9852, 0.9061, 0.723], ["O", 0.3074, 0.9301, 0.9952], ["Al", 0.368, 0.2069, 0.6555], ["O", 0.9445, 0.7321, 0.6107], ["O", 0.3142, 0.4565, 0.3962], ["O", 0.7396, 0.3764, 0.5156], ["O", 0.7818, 0.9532, 0.1992], ["Ba", 0.8627, 0.2812, 0.35], ["O", 0.5005, 0.8038, 0.5066], ["Ba", 0.4242, 0.6668, 0.7292], ["O", 0.1746, 0.8063, 0.6294], ["Al", 0.9707, 0.6975, 0.985], ["O", 0.6322, 0.3628, 0.3152], ["Ba", 0.8242, 0.0176, 0.598], ["O", 0.152, 0.2572, 0.217], ["Ba", 0.3752, 0.0439, 0.1952], ["Ba", 0.1743, 0.817, 0.8457], ["O", 0.0167, 0.822, 0.04], ["O", 0.2524, 0.4862, 0.0563], ["Ba", 0.2967, 0.9358, 0.514], ["O", 0.5204, 0.4456, 0.5039], ["O", 0.1871, 0.4499, 0.8334], ["Ba", 0.762, 0.4642, 0.968], ["O", 0.7849, 0.3517, 0.7999], ["Ba", 0.6764, 0.748, 0.896], ["Ba", 0.0445, 0.4927, 0.1664], ["Ba", 0.0996, 0.2807, 0.938], ["O", 0.6767, 0.9603, 0.4334], ["O", 0.9046, 0.7314, 0.8611], ["Ba", 0.9212, 0.3529, 0.6322], ["O", 0.0143, 0.0869, 0.3108], ["O", 0.2813, 0.1712, 0.0196], ["Ba", 0.3277, 0.3541, 0.1926], ["Al", 0.8154, 0.212, 0.8205], ["Al", 0.0419, 0.0677, 0.448], ["Ba", 0.5417, 0.1885, 0.4238], ["O", 0.5954, 0.8286, 0.2913], ["Al", 0.2177, 0.0434, 0.0071], ["O", 0.0176, 0.9317, 0.4919], ["O", 0.0963, 0.6289, 0.9661], ["Al", 0.5449, 0.9, 0.4124], ["O", 0.3565, 0.065, 0.6543], ["O", 0.9572, 0.199, 0.7908], ["O", 0.7981, 0.1718, 0.9585], ["O", 0.7367, 0.1278, 0.7369], ["O", 0.3074, 0.6469, 0.8936], ["Ba", 0.61, 0.396, 0.6988], ["Ba", 0.9877, 0.8727, 0.2501], ["Ba", 0.4547, 0.6327, 0.3826], ["O", 0.7499, 0.2566, 0.1578], ["O", 0.1294, 0.0362, 0.8979], ["O", 0.4906, 0.233, 0.7239], ["O", 0.4527, 0.0018, 0.3807], ["O", 0.2573, 0.2677, 0.7261], ["Al", 0.3817, 0.4144, 0.5159], ["Ba", 0.7703, 0.6325, 0.2298], ["Al", 0.5361, 0.7833, 0.1645], ["Ba", 0.553, 0.021, 0.7355], ["O", 0.51, 0.9008, 0.0888], ["O", 0.5634, 0.389, 0.0776], ["O", 0.991, 0.4338, 0.3655], ["Ba", 0.1209, 0.1035, 0.6986], ["O", 0.3728, 0.27, 0.5235], ["O", 0.8179, 0.7894, 0.3552], ["O", 0.8854, 0.6136, 0.0614], ["O", 0.9719, 0.1512, 0.0988], ["O", 0.4862, 0.8405, 0.8525], ["Al", 0.7308, 0.8927, 0.3131], ["Al", 0.2223, 0.4082, 0.7013], ["Al", 0.2098, 0.549, 0.9314], ["Ba", 0.4673, 0.5696, 0.0202], ["O", 0.3383, 0.4741, 0.6403], ["O", 0.5022, 0.057, 0.9332], ["O", 0.9588, 0.1642, 0.5176], ["O", 0.1023, 0.6817, 0.2775], ["O", 0.5816, 0.5763, 0.8326], ["O", 0.6609, 0.5805, 0.3992], ["Al", 0.8633, 0.2387, 0.0684], ["Al", 0.0412, 0.8416, 0.6008], ["O", 0.6245, 0.6946, 0.0968], ["Al", 0.4475, 0.9262, 0.9596], ["Ba", 0.1595, 0.2962, 0.4327], ["Ba", 0.0892, 0.5898, 0.4623], ["Ba", 0.9389, 0.9935, 0.9455], ["Ba", 0.6581, 0.0657, 0.0862], ["Ba", 0.7345, 0.7233, 0.5301], ["O", 0.9251, 0.363, 0.0436], ["O", 0.4181, 0.7089, 0.1939]]}, "structure_after_r2scan": {"lattice_angstrom": [[12.37, 0.156, -0.222], [0.156, 11.938, -0.077], [-0.222, -0.077, 12.328]], "sites_fractional": [["Al", 0.6403, 0.4403, 0.4339], ["Al", 0.6144, 0.3078, 0.1796], ["Al", 0.889, 0.7949, 0.7443], ["Ba", 0.2166, 0.7605, 0.1276], ["Ba", 0.4312, 0.2523, 0.9072], ["O", 0.1675, 0.0914, 0.4942], ["O", 0.1754, 0.0253, 0.1439], ["Al", 0.0833, 0.1317, 0.1926], ["O", 0.5376, 0.1883, 0.2134], ["O", 0.7575, 0.8515, 0.727], ["O", 0.1162, 0.4131, 0.5975], ["O", 0.9881, 0.9038, 0.7311], ["O", 0.3195, 0.9317, 0.9947], ["Al", 0.3615, 0.1967, 0.646], ["O", 0.933, 0.7303, 0.6196], ["O", 0.3004, 0.4657, 0.4018], ["O", 0.7326, 0.3579, 0.5107], ["O", 0.7746, 0.9778, 0.2297], ["Ba", 0.858, 0.2778, 0.3436], ["O", 0.4941, 0.7968, 0.506], ["Ba", 0.4305, 0.6602, 0.7242], ["O", 0.1656, 0.7938, 0.623], ["Al", 0.9732, 0.7025, 0.9917], ["O", 0.6354, 0.3781, 0.3039], ["Ba", 0.8248, 0.0354, 0.6067], ["O", 0.1435, 0.2632, 0.2112], ["Ba", 0.4012, 0.0271, 0.1948], ["Ba", 0.185, 0.817, 0.8391], ["O", 0.0162, 0.8319, 0.045], ["O", 0.2562, 0.4723, 0.0431], ["Ba", 0.2897, 0.9247, 0.5098], ["O", 0.5134, 0.4282, 0.4955], ["O", 0.1757, 0.4525, 0.8237], ["Ba", 0.7674, 0.4799, 0.9717], ["O", 0.7983, 0.3713, 0.8023], ["Ba", 0.6744, 0.7558, 0.9079], ["Ba", 0.0548, 0.4952, 0.171], ["Ba", 0.1008, 0.2873, 0.9399], ["O", 0.6701, 0.9526, 0.4521], ["O", 0.8975, 0.7299, 0.8691], ["Ba", 0.9214, 0.3641, 0.629], ["O", 0.0252, 0.0833, 0.3112], ["O", 0.2952, 0.1765, 0.0312], ["Ba", 0.3298, 0.3375, 0.181], ["Al", 0.8177, 0.2252, 0.8172], ["Al", 0.0363, 0.065, 0.4508], ["Ba", 0.5476, 0.1909, 0.4316], ["O", 0.5867, 0.8415, 0.2912], ["Al", 0.2291, 0.0486, 0.0129], ["O", 0.0035, 0.9302, 0.4975], ["O", 0.1004, 0.635, 0.9689], ["Al", 0.5381, 0.8988, 0.4199], ["O", 0.3488, 0.0514, 0.6571], ["O", 0.953, 0.1943, 0.7819], ["O", 0.803, 0.1771, 0.9511], ["O", 0.7246, 0.1604, 0.7276], ["O", 0.3065, 0.6426, 0.8863], ["Ba", 0.6177, 0.3768, 0.696], ["Ba", 0.972, 0.8687, 0.252], ["Ba", 0.448, 0.6273, 0.3737], ["O", 0.7514, 0.2686, 0.1465], ["O", 0.1377, 0.0483, 0.9037], ["O", 0.4883, 0.2224, 0.7063], ["O", 0.4462, 0.0071, 0.3934], ["O", 0.2606, 0.2645, 0.7254], ["Al", 0.3743, 0.4103, 0.5145], ["Ba", 0.7807, 0.5999, 0.2526], ["Al", 0.5457, 0.7768, 0.1634], ["Ba", 0.5551, 0.0141, 0.7263], ["O", 0.5336, 0.8875, 0.0702], ["O", 0.5433, 0.3738, 0.0721], ["O", 0.9718, 0.4496, 0.3561], ["Ba", 0.1228, 0.1025, 0.6998], ["O", 0.3596, 0.2621, 0.5155], ["O", 0.8082, 0.7809, 0.3552], ["O", 0.896, 0.6244, 0.0778], ["O", 0.9693, 0.1438, 0.1016], ["O", 0.4831, 0.8363, 0.8416], ["Al", 0.7229, 0.895, 0.3249], ["Al", 0.2206, 0.4072, 0.6968], ["Al", 0.2091, 0.5482, 0.9266], ["Ba", 0.4665, 0.5672, 0.0172], ["O", 0.3371, 0.4702, 0.6411], ["O", 0.5088, 0.0568, 0.9253], ["O", 0.9535, 0.17, 0.5112], ["O", 0.1161, 0.6933, 0.2819], ["O", 0.5871, 0.5755, 0.8385], ["O", 0.6538, 0.5826, 0.4175], ["Al", 0.8669, 0.2424, 0.0653], ["Al", 0.0313, 0.8365, 0.6047], ["O", 0.6332, 0.6746, 0.1108], ["Al", 0.4545, 0.9253, 0.9507], ["Ba", 0.1533, 0.2921, 0.4242], ["Ba", 0.1043, 0.5937, 0.4643], ["Ba", 0.9474, 0.9988, 0.9355], ["Ba", 0.6698, 0.0664, 0.0779], ["Ba", 0.7281, 0.7321, 0.5382], ["O", 0.9316, 0.3661, 0.0423], ["O", 0.4202, 0.7186, 0.187]]}, "run_times": ["r²SCAN and HSE06 on the channel's crystal in our DFT code (4 atoms): 11 s on 16 vCPUs (Intel Xeon).", "melt and quench of the insulator on the channel with PET-MAD, 10 runs (287 atoms): 1,217 to 4,203 s each on 16 vCPUs (AMD EPYC).", "r²SCAN relaxation of the stack in our DFT code, 10 runs (377 atoms): 624 to 1,492 s each on 16 vCPUs (AMD EPYC, Intel Xeon).", "melt, quench and vibrations of the glass with PET-MAD, on its energy's gradient, 6 runs (99 atoms): 3,302 to 3,413 s each on 4 vCPUs (AMD EPYC).", "r²SCAN relaxation of the glass in our DFT code, 6 runs (99 atoms): 122 to 548 s each on 16 vCPUs (AMD EPYC).", "levels of the glass in our DFT code, once with HSE06 and twice with dielectric-dependent PBE0, 6 runs (99 atoms): 200 to 406 s each on 16 vCPUs (AMD EPYC)."]}